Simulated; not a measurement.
{"formula": "ZnTiO3", "space_group": "Cmc2_1", "property": "band gap's change with temperature", "method": {"name": "the non-adiabatic theory of Allen, Heine and Cardona, with r²SCAN's electrons and harmonic phonons from displaced atoms in a supercell, and a learned potential's thermal expansion", "program": "VASP 6.6.1, with our DFT code for the Born charges, the electronic permittivity and the expansion's effect on the gap; UPET 0.3.1 for the learned potentials; phonopy 4.13.0 to test the phonons; and our own scripts for the force constants, the longest polar waves, Fröhlich's estimate and the expansion", "known_error": "In our tests on tetrahedral group IV, III–V and II–VI semiconductors, 12 slopes near 300 K were typically 12% off measurement, mostly too gentle, and 15 zero-point shifts 40% off (most against the values in Miglio et al., arXiv:2011.12765), mostly too large in size, but other crystals may err far more: in LiH the method missed nearly all of the gap's measured fall from 0 to 300 K."}, "notes": ["Each shift, and each change of the cell, is from the static crystal, whose atoms are at rest. A band edge's shift is positive upward in energy. The edges' wave vectors are the ground state's, and a real or warm crystal may order its valleys otherwise. Excitons, spin–orbit coupling and the phonons' anharmonicity are left out.", "The thermal expansion is by the quasi-harmonic approximation to first order, in the learned potential PET-OMAD, on a structure that the potential relaxed and DFT didn't. Its strains are put on the cell that is given, and DFT gives their effect on the gap.", "Such potentials' expansions are typically 10 to 20% off measurement, and sometimes far more, and they often err on which axis expands more.", "The phonons were calculated in one supercell, of 120 atoms and with one wave vector for its electrons, and interpolated to a mesh of 24×24×14, with a correction for longer polar waves.", "A broadening of the levels by 20 meV leaves the polar phonons' part of the slope unsure by about 20%, and usually too steep.", "The interpolation has the atoms' dipoles but not their quadrupoles, which overstates the piezoelectric coupling to sound, and can steepen the gap's fall by a few hundredths of a meV/K.", "Fröhlich's binding, αħω, is what the field of the polar phonons alone would give a carrier at its band edge, and is only for comparison. Its mass is the square of the mean of √m over directions and over the edge's bands, a polar phonon's energy from the edge.", "A band edge's k is in the reciprocal vectors of the cell that is given.", "The gap at 300 K is the ground state's gap plus the shift, so it has that gap's error.", "The remaining notes are on the crystal's structure and ground state.", "The gap in r²SCAN is typically 20 to 30% too narrow, by our tests."], "caution": "Some of these results are doubtful; see the notes after them.", "structure": {"cell": {"a": 3.02, "b": 13.706, "c": 5.093}, "sites": [["Zn", "4a", 0, 0.0455, 0], ["Ti", "4a", 0, 0.3268, 0.0194], ["O", "4a", 0, 0.0964, 0.3496], ["O", "4a", 0, 0.2448, 0.6625], ["O", "4a", 0, 0.4193, 0.2816]], "relaxed_in": "r²SCAN", "starting_structure": "a calculated one from the Alexandria database"}, "values": {"slope_at_300_K_meV_per_K": -0.88, "zero_point_shift_meV": -619, "shift_at_300_K_meV": -772, "change_from_0_to_300_K_meV": -153, "band_gap_at_300_K_in_r²SCAN_eV": 2.01, "by_vibrations_at_a_fixed_lattice": {"slope_at_300_K_meV_per_K": -0.7, "zero_point_shift_meV": -604, "shift_at_300_K_meV": -713}, "by_thermal_expansion": {"slope_at_300_K_meV_per_K": -0.19, "zero_point_shift_meV": -15, "shift_at_300_K_meV": -60}, "valence_edge_at_a_fixed_lattice": {"at": "the zone-boundary point k = (0, 1, 0)", "slope_at_300_K_meV_per_K": 0.32, "zero_point_shift_meV": 261, "shift_at_300_K_meV": 313}, "conduction_edge_at_a_fixed_lattice": {"at": "Γ", "slope_at_300_K_meV_per_K": -0.38, "zero_point_shift_meV": -343, "shift_at_300_K_meV": -399}, "frohlich_coupling": {"hole": 3.7, "electron": 5.2}, "frohlich_binding_meV": {"hole": 246, "electron": 331}, "frohlich_mass_m_e": {"hole": 2.1, "electron": 4.0}, "mean_electronic_permittivity": 5.5, "mean_static_permittivity": null, "mean_polar_phonon_meV": 66, "mean_phonon_meV": 44, "rms_displacement_along_one_axis_pm": {"O": {"0 K": 5.6, "300 K": 8.5}, "Ti": {"0 K": 4.2, "300 K": 7.7}, "Zn": {"0 K": 4.5, "300 K": 9.5}}, "volume_change_in_a_learned_potential_percent": {"0 K": 0.55, "300 K": 0.75}, "axes_change_at_300_K_in_a_learned_potential_percent": {"a": 0.19, "b": 1.0, "c": -0.43}}, "measured": ["Measured on ZnTiO3 (R-3): band gap 3.1 eV."], "ground_state": {"method": "r²SCAN", "program": "our DFT code", "energy_above_hull_meV_per_atom": 69, "band_gap_eV": 2.79, "magnetic_order": "none"}, "notes_on_the_results": {"notes": ["Relaxed again for the vibrations, in the same cell, the atoms move by up to 0.02 Å.", "A second learned potential, PET-MAD, gives its own expansion, likewise of a structure that it relaxed, which moves the gap by −8 meV at 0 K and −39 meV at 300 K, with a slope of −0.128 meV/K.", "Halving that mesh moves the shifts at 0 and 300 K by 30 and 25 meV, and the slope by 0.01 meV/K.", "Another valley lies close to the conduction edge, and may shift differently.", "In VASP's runs for the vibrations, the gap between the wave vectors of the ground state's edges is 2.71 eV before any shift.", "The static permittivity comes out at about 100, but a soft vibration makes it too large to be sure of, so it isn't among the values.", "The remaining notes are on the crystal's structure and ground state.", "Another structure of this formula, one from the Materials Project in space group R-3, lies 61 meV per atom below the crystal."]}, "run_times": {"this_property": ["Our DFT code, r²SCAN single point, 8 runs (10 atoms): from 17 s (162 k-points) to 25 s (360 k-points) on 4 vCPUs (Intel Xeon), summing to 2.7 min.", "Our DFT code, r²SCAN DFPT permittivity and Born charges with their ground state (10 atoms, 162 k-points, further k-points of its own for the field's response): 18 s on 16 vCPUs (Intel Xeon).", "The learned potential PET-OMAD, relaxation, and quasi-harmonic phonons in supercells (10-atom unit cell): 3.3 min on 4 vCPUs (AMD EPYC).", "Our DFT code, r²SCAN single point with band energies, 13 runs (10 atoms, 135 k-points): from 9 s (bands at 1 k-point) to 19 s (bands at 63 k-points) on 4 vCPUs (Intel Xeon), summing to 3.0 min.", "The learned potential PET-MAD, relaxation, and quasi-harmonic phonons in supercells (10-atom unit cell): 2.8 min on 4 vCPUs (AMD EPYC)."]}}